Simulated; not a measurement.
{"material": "GeS on HfS₂", "family": "stacked monolayers of unlike semiconductors", "design": {"first": "HfS2", "second": "GeS"}, "what": "The band offsets of one monolayer on another. The barrier for an electron is the second sheet's conduction edge less the first's, and for a hole the first's valence edge less the second's. Where a sheet's two faces are of different elements, the one named last faces the other sheet. A polar sheet's free structure may be given either way up. No sheet's stability was tested. Structures are Cartesian, in Å.", "method": "Each free sheet is relaxed in r²SCAN+rVV10 within its structure type, after a rough relaxation in PBEsol. Its band edges against the vacuum are HSE06's, with r²SCAN's shift by spin–orbit coupling. A slightly strained common cell, relaxed in r²SCAN+rVV10, adds the dipole that joining makes. It stands for a twisted or incommensurate stack, on which the spacing and binding depend. The sheets' mixing of states and screening of each other are left out, as are excitons, and an alloy is one ordered cell. All is in VASP, without spin polarisation.", "check_against_measurements": {"summary": "No barrier for electrons was scored against a measurement in this family. Five between dichalcogenides of Mo, W or Pt were missed by 0.07 eV on average (Baranowski 2017, Li 2021, Catanzaro 2023, Zhao 2024, Zhang 2025). The one that was found for another sheet, from MoS₂ into BN, is converted from two measurements for holes that disagree (Xing 2020, Huberich 2026), and the calculation is 1.3 eV under their mean. The barrier for holes failed its check, mostly through doubtful measurements that it missed by up to 2.8 eV, as from WSe₂ into SnS₂ (Zribi 2019). It was 0.4 to 0.5 eV too small into BN from three dichalcogenides (Ulstrup 2019, Sushko 2020, Magorrian 2022), and 0.4 too large from MoSe₂ into PbI₂ (Xiao 2020). From WS₂ into GaS it is 0.97 eV, against 0.58 for stoichiometric GaS and 0.92 for a sulphur-poor film (Lu 2021). The least change below is a guess from those misses. No binding energy was checked.", "properties": {"barrier for electrons": {"bar": "unchecked", "least_change_taken_as_resolved": "0.6 eV"}}, "failed": {"barrier for holes": "an error in a change of 1.12 eV, against a bar of 0.35 and 1.07 for predicting no change, mostly through three doubtful measurements among nine"}}, "first": {"name": "HfS2", "formula": "HfS2", "structure_type": "octahedra, like CdI₂", "edges_against_the_facing_vacuum_eV": {"r2SCAN": {"valence": -6.692, "conduction": -5.065}, "HSE06": {"valence": -6.999, "conduction": -4.911}, "HSE06_with_spin_orbit_shift": {"valence": -6.925, "conduction": -4.918}}, "edges_in_this_cell's_zone": ["Γ", "M"], "gap_eV": 2.007, "least_direct_gap_eV": 2.883, "vacuum_rise_from_far_to_facing_side_eV": 0.0, "before_relaxing": {"symbols": ["S", "Hf", "S"], "cell": [[3.6465, 0.0, 0.0], [-1.82325, 3.157962, 0.0], [0.0, 0.0, 16.877623]], "positions": [[-0.0, 2.105308, 7.0], [0.0, 0.0, 8.438812], [1.82325, 1.052654, 9.877623]]}, "relaxed": {"symbols": ["S", "Hf", "S"], "cell": [[3.628752, 0.0, 0.0], [-1.814376, 3.142591, 0.0], [0.0, 0.0, 16.875097]], "positions": [[-0.0, 2.095061, 7.0], [-0.0, 0.0, 8.437548], [1.814376, 1.04753, 9.875097]]}}, "second": {"name": "GeS", "formula": "GeS", "structure_type": "puckered, like black phosphorus", "edges_against_the_facing_vacuum_eV": {"r2SCAN": {"valence": -5.31, "conduction": -3.317}, "HSE06": {"valence": -5.547, "conduction": -3.118}, "HSE06_with_spin_orbit_shift": {"valence": -5.545, "conduction": -3.165}}, "edges_in_this_cell's_zone": ["Γ", "0.68 Å⁻¹ from Γ"], "gap_eV": 2.38, "least_direct_gap_eV": 2.438, "vacuum_rise_from_far_to_facing_side_eV": 0.0, "before_relaxing": {"symbols": ["Ge", "S", "Ge", "S"], "cell": [[3.7125, 0.0, 0.0], [0.0, 4.095, 0.0], [0.0, 0.0, 16.385]], "positions": [[0.0, 0.1638, 9.385], [1.85625, 1.8837, 9.385], [1.85625, 2.2113, 7.0], [0.0, -0.1638, 7.0]]}, "relaxed": {"symbols": ["Ge", "S", "Ge", "S"], "cell": [[3.533215, 0.0, 0.0], [0.0, 4.599905, 0.0], [0.0, 0.0, 16.607049]], "positions": [[3.533215, 0.345989, 9.607049], [1.766607, 1.953964, 9.303468], [1.766607, 2.645942, 7.0], [-0.0, 4.253916, 7.303581]]}}, "alignment": "type II, with electrons in HfS₂ and holes in GeS, 0.78 eV apart", "barriers_from_first_into_second_eV": {"electron": 1.599, "hole": -1.225}, "stack": {"principal_strains": [[-0.012, -0.0131], [0.0136, 0.0125]], "spacing_A": 3.214, "rigid_binding_meV_per_A2": 16.24, "rise_of_second_sheet_by_the_dipole_eV": -0.154, "before_relaxing": {"symbols": ["S", "Hf", "S", "S", "Hf", "S", "S", "Hf", "S", "S", "Hf", "S", "S", "Hf", "S", "S", "Hf", "S", "S", "Hf", "S", "S", "Hf", "S", "S", "Hf", "S", "S", "Hf", "S", "S", "Hf", "S", "S", "Hf", "S", "Ge", "S", "Ge", "S", "Ge", "S", "Ge", "S", "Ge", "S", "Ge", "S", "Ge", "S", "Ge", "S", "Ge", "S", "Ge", "S", "Ge", "S", "Ge", "S", "Ge", "S", "Ge", "S", "Ge", "S", "Ge", "S"], "cell": [[7.162604, 0.0, 0.0], [-1e-06, 18.628979, 0.0], [0.0, 0.0, 23.244146]], "positions": [[3.581302, 2.069886, 7.0], [5.371953, 3.10483, 8.437548], [3.581302, 4.139773, 9.875097], [1.79065, 17.594035, 7.0], [3.581302, 0.0, 8.437548], [1.790651, 1.034943, 9.875097], [3.581301, 8.279546, 7.0], [5.371952, 9.314489, 8.437548], [3.581302, 10.349433, 9.875097], [1.79065, 5.174716, 7.0], [3.581302, 6.20966, 8.437548], [1.790651, 7.244603, 9.875097], [-0.0, 2.069886, 7.0], [1.790651, 3.10483, 8.437548], [0.0, 4.139773, 9.875097], [5.371952, 17.594035, 7.0], [0.0, 0.0, 8.437548], [5.371953, 1.034943, 9.875097], [3.581301, 14.489206, 7.0], [5.371952, 15.524149, 8.437548], [3.581301, 16.559092, 9.875097], [1.79065, 11.384376, 7.0], [3.581301, 12.419319, 8.437548], [1.79065, 13.454263, 9.875097], [-1e-06, 8.279546, 7.0], [1.79065, 9.314489, 8.437548], [-0.0, 10.349433, 9.875097], [5.371952, 5.174716, 7.0], [-0.0, 6.20966, 8.437548], [5.371953, 7.244603, 9.875097], [-1e-06, 14.489206, 7.0], [1.79065, 15.524149, 8.437548], [-1e-06, 16.559092, 9.875097], [5.371952, 11.384376, 7.0], [-1e-06, 12.419319, 8.437548], [5.371952, 13.454263, 9.875097], [3.891302, 0.520302, 13.637097], [2.10065, 2.148321, 13.940678], [2.10065, 2.848925, 16.244146], [0.31, 4.476943, 15.940565], [3.891302, 5.177547, 13.637097], [2.10065, 6.805566, 13.940678], [2.10065, 7.506169, 16.244146], [0.309999, 9.134188, 15.940565], [3.891301, 9.834791, 13.637097], [2.10065, 11.46281, 13.940678], [2.10065, 12.163414, 16.244146], [0.309999, 13.791432, 15.940565], [3.891301, 14.492036, 13.637097], [2.10065, 16.120055, 13.940678], [2.100649, 16.820659, 16.244146], [0.309999, 18.448677, 15.940565], [0.31, 0.520302, 13.637097], [5.681952, 2.148321, 13.940678], [5.681952, 2.848925, 16.244146], [3.891302, 4.476943, 15.940565], [0.31, 5.177547, 13.637097], [5.681952, 6.805566, 13.940678], [5.681952, 7.506169, 16.244146], [3.891301, 9.134188, 15.940565], [0.309999, 9.834791, 13.637097], [5.681952, 11.46281, 13.940678], [5.681952, 12.163414, 16.244146], [3.891301, 13.791432, 15.940565], [0.309999, 14.492036, 13.637097], [5.681951, 16.120055, 13.940678], [5.681951, 16.820659, 16.244146], [3.891301, 18.448677, 15.940565]]}, "relaxed": {"symbols": ["S", "Hf", "S", "S", "Hf", "S", "S", "Hf", "S", "S", "Hf", "S", "S", "Hf", "S", "S", "Hf", "S", "S", "Hf", "S", "S", "Hf", "S", "S", "Hf", "S", "S", "Hf", "S", "S", "Hf", "S", "S", "Hf", "S", "Ge", "S", "Ge", "S", "Ge", "S", "Ge", "S", "Ge", "S", "Ge", "S", "Ge", "S", "Ge", "S", "Ge", "S", "Ge", "S", "Ge", "S", "Ge", "S", "Ge", "S", "Ge", "S", "Ge", "S", "Ge", "S"], "cell": [[7.162604, 0.0, 0.0], [-1e-06, 18.628979, 0.0], [0.0, 0.0, 22.729154]], "positions": [[3.581288, 2.063806, 7.00211], [5.369934, 3.106462, 8.460186], [3.578536, 4.136189, 9.91583], [1.792147, 17.591483, 7.002389], [3.581234, 0.000179, 8.45764], [1.792633, 1.033446, 9.921575], [3.579366, 8.279275, 7.0], [5.371173, 9.315745, 8.454082], [3.579697, 10.350088, 9.915913], [1.78951, 5.176001, 7.003433], [3.580361, 6.210637, 8.460822], [1.788446, 7.250588, 9.921715], [-1.7e-05, 2.063803, 7.002115], [1.788629, 3.106464, 8.460182], [-0.002768, 4.136189, 9.915833], [5.373451, 17.591483, 7.002389], [-7e-05, 0.000179, 8.457638], [5.373935, 1.033446, 9.921577], [3.582175, 14.490965, 7.002869], [5.372195, 15.52433, 8.465145], [3.583429, 16.560137, 9.926946], [1.790139, 11.386574, 7.004813], [3.582435, 12.424742, 8.462636], [1.792723, 13.455086, 9.927142], [7.160671, 8.279281, 7.000001], [1.789873, 9.315742, 8.454093], [-0.001607, 10.35009, 9.915912], [5.370809, 5.176, 7.003434], [-0.000942, 6.210635, 8.460814], [5.369749, 7.25059, 9.921712], [7.163474, 14.490968, 7.002874], [1.79089, 15.524327, 8.465144], [7.164732, 16.560135, 9.926947], [5.371443, 11.386577, 7.004811], [7.163734, 12.424741, 8.462652], [5.374027, 13.455088, 9.927143], [3.889328, 0.529221, 13.127754], [2.100405, 2.145669, 13.418197], [2.100899, 2.856385, 15.719916], [0.310433, 4.460405, 15.435684], [3.89516, 5.19384, 13.149559], [2.104511, 6.79965, 13.431334], [2.101857, 7.515836, 15.72915], [0.311809, 9.118794, 15.443869], [3.892958, 9.835843, 13.141776], [2.101931, 11.453475, 13.40689], [2.101175, 12.171629, 15.715139], [0.310597, 13.775171, 15.423452], [3.886338, 14.507046, 13.121555], [2.096, 16.111655, 13.418678], [2.100542, 16.83099, 15.720149], [0.310533, 18.436733, 15.428482], [0.308013, 0.529256, 13.127815], [5.681679, 2.145678, 13.418179], [5.682202, 2.856425, 15.719865], [3.891719, 4.460396, 15.435667], [0.313889, 5.193955, 13.149735], [5.685801, 6.799657, 13.431337], [5.683182, 7.515867, 15.729154], [3.893107, 9.118796, 15.443881], [0.311655, 9.835818, 13.141687], [5.683233, 11.453468, 13.406881], [5.682473, 12.171569, 15.715184], [3.891903, 13.775167, 15.423451], [0.305043, 14.507055, 13.12156], [5.677305, 16.111662, 13.418669], [5.681827, 16.83098, 15.720149], [3.891828, 18.436745, 15.428437]]}}, "run_times": ["r²SCAN+rVV10 relaxation of a free sheet in VASP, on 9×9 k-points (3 atoms): 265 s on 16 vCPUs (Intel Xeon).", "r²SCAN and HSE06 bands of a free sheet in VASP, on 18×18 k-points (3 atoms): 206 s on 16 vCPUs (Intel Xeon).", "r²SCAN bands of a free sheet with spin–orbit coupling in VASP, on 36×36 k-points (3 atoms): 525 s on 16 vCPUs (AMD EPYC).", "r²SCAN+rVV10 relaxation of a free sheet in VASP, on 9×8 k-points (4 atoms): 2,018 s on 16 vCPUs (AMD EPYC).", "r²SCAN and HSE06 bands of a free sheet in VASP, on 14×10 k-points (4 atoms): 404 s on 16 vCPUs (AMD EPYC).", "r²SCAN bands of a free sheet with spin–orbit coupling in VASP, on 42×30 k-points (4 atoms): 2,866 s on 16 vCPUs (AMD EPYC).", "r²SCAN+rVV10 search for the stack's spacing in VASP, on 3×2 k-points (68 atoms): 4,458 s on 60 vCPUs (AMD EPYC).", "r²SCAN+rVV10 relaxation of the stack in VASP, on 3×2 k-points (68 atoms): 1,197 s on 60 vCPUs (Intel Xeon).", "r²SCAN+rVV10 energy and dipole of the stack in VASP, on 3×2 k-points (68 atoms): 687 s on 60 vCPUs (Intel Xeon).", "r²SCAN+rVV10 energy and dipole of the stack's lower sheet in VASP, on 3×2 k-points (36 atoms): 588 s on 60 vCPUs (AMD EPYC).", "r²SCAN+rVV10 energy and dipole of the stack's upper sheet in VASP, on 3×2 k-points (32 atoms): 337 s on 60 vCPUs (Intel Xeon)."]}